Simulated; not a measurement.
{"formula": "Nd2Zr2O7", "space_group": "Fd-3m", "property": "the optical frequencies, with the atoms that move in each", "method": {"name": "lattice dynamics at Γ, starting from the crystal as relaxed in HSE06+D3", "program": "our DFT code", "run_in": "HSE06+D3", "as_run": ["Our DFT code calculated the vibrations at Γ by perturbation theory in HSE06+D3, for the relaxed crystal. The force constants come from a coarser k-mesh than usual, and are corrected by the change that r²SCAN shows between the two."], "in_general": "The harmonic frequencies at the zone centre of the primitive cell are calculated in the ground state's own method and magnetic order, for a metal or an insulator. They leave out the longitudinal shift, anharmonicity and the rest of the zone, so they can't show that a crystal is stable. Against 15 or more crystals' measurements, r²SCAN's and HSE06's highest frequency was typically 2 or 3% off, more if soft. Our DFT code gives the force constants, or VASP the forces on displaced atoms, from which our own scripts take them. The scripts impose the crystal's symmetry and the acoustic sum rule, and find the modes.", "caveats": ["Our PAW files hold the 4f electrons of Nd in the core, as those of a trivalent ion, so its 4f moments and levels are left out unless a method treats that shell by name."]}, "notes": ["Our DFT code calculated the vibrations at Γ by perturbation theory in HSE06+D3, for the relaxed crystal. The force constants come from a coarser k-mesh than usual, and are corrected by the change that r²SCAN shows between the two."], "values": {"lowest_optical_vibration_at_Γ_in_cm⁻¹": 52, "highest_vibration_at_Γ_without_the_longitudinal_shift_in_cm⁻¹": 780}, "structure": {"origin_choice": 2, "cell": {"a": 10.608}, "sites": [["Nd", "16c", 0, 0, 0], ["Zr", "16d", 0.5, 0.5, 0.5], ["O", "8a", 0.125, 0.125, 0.125], ["O", "48f", 0.4154, 0.125, 0.125]], "relaxed_in": "HSE06+D3", "starting_structure": "a measured one from the Crystallography Open Database"}, "notes_on_the_results": {"notes": ["Optical vibrations at Γ in cm⁻¹, each with the element that has the largest share of its kinetic energy: 52 (×3, 99% Nd), 91 (×2, 86% Nd), 100 (×3, 48% Zr), 129 (×3, 83% Nd), 140 (×2, 65% O), 140 (×3, 94% Zr), 200 (×3, 49% Zr), 228 (×3, 95% O), 250 (78% Nd), 258 (×3, 100% O), 298 (×3, 97% O), 304 (89% Zr), 318 (×3, 100% O), 337 (×2, 100% O), 344 (×3, 50% Zr), 376 (86% O), 401 (×2, 60% Zr), 404 (×3, 90% O), 425 (×3, 100% O), 509 (100% O), 518 (×3, 91% O), 552 (×3, 100% O), 580 (×3, 100% O), 586 (×3, 98% O), 780 (×3, 100% O). In a polar crystal these are the transverse frequencies.", "Each element's frequency in cm⁻¹, if one of its atoms moved in every primitive cell, all in step, with the other atoms held, as a root mean square over sites and directions: Nd 145, Zr 247 and O 446. The root mean square of all the frequencies at Γ, with the three acoustic ones as zero, is 376 cm⁻¹."]}, "run_times": {"this_calculation": ["Our DFT code, HSE06+D3 DFPT Γ-point phonons with their ground state (22 atoms, 16 k-points): 8.9 min on 16 vCPUs (AMD EPYC).", "Our DFT code, r²SCAN DFPT Γ-point phonons with their ground state, 2 runs (22 atoms): 76 s (3×3×3 k-mesh) and 95 s (16 k-points) on 16 vCPUs.", "Together these used 3.1 vCPU-hours."]}}